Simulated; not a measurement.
{"material": "amorphous Al₇₀Zr₁₉Hf₁₁ oxide", "family": "amorphous high-κ oxides", "design": {"base": "Al", "second": "Zr", "second_percent": 19, "third": "Hf", "third_percent": 11, "fourth": null, "fourth_percent": 0, "nitrogen": 0}, "nominal_atomic_percent": {"Al": 26.42, "Hf": 4.15, "O": 62.26, "Zr": 7.17}, "method": "One cell of this glass, which learned potentials quenched from the melt and DFT then relaxed. One cell's values scatter about the glass's. Springs kept the hot anions from pairing. So fast a quench leaves more disorder than a real glass has, and the composition may really crystallise or unmix. VASP then calculated the cells in r²SCAN+rVV10 at one k-point, without spin. A cell counts as relaxed if no force is over 0.15 eV/Å. A learned potential proposes how the ions follow a strain or a field, and directions in which it slides are pinned. That can leave one cell's modulus a fifth too high. The moduli are Voigt's averages, an upper bound. Neighbours are counted within 1.32 times the cation's usual distance to its three nearest anions, and their means are over the cations. The mean bond length averages each kind of bond's median. The formation energy is from the elements' crystals and molecules, whose runs had their own cutoff and k-meshes, with no correction. The electrons' responses are plain r²SCAN's. The spectrum is of independent electrons on a finer mesh, with the empty bands raised by HSE06's shift. Tauc's line is fitted where α is 30,000 to 200,000 per cm, and no gap is given where it ends well below the cells' lowest transitions. The index is at 633 nm, from ε∞ in a finite field, with that spectrum's dispersion.", "check_against_measurements": {"summary": "Against measurements on dense films and bulk glasses of oxides and oxynitrides, this method's mean error, and its root-mean-square error in a change, were: density 1% low and 5% (45 cases); Young's modulus 18% low and 21% (29 cases); index 1% high and 3% (34 cases); dielectric constant κ 3% low and 37% (76 cases); Tauc gap 13% low and 23% (31 cases, and 1 with no value). Over amorphous materials of all sorts, they were 1% high and 2% for 50 bond lengths, and 1% high and 13% for 53 coordination numbers. No formation energy or thermal conductivity was compared.", "properties": {"density": {"bar": "met", "least_change_taken_as_resolved": "12%"}, "Young's modulus": {"bar": "missed, with an error in a change of 21% (23% among films), against a bar of 11% and 64% for predicting no change", "least_change_taken_as_resolved": "26%"}, "refractive index": {"bar": "missed, with an error in a change of 4.1% among films, against a bar of 3.5% and 19% for predicting no change", "least_change_taken_as_resolved": "7%"}, "dielectric constant κ": {"bar": "missed, with an error in a change of 37% (45% among films), against a bar of 15% and 90% for predicting no change", "least_change_taken_as_resolved": "57%"}, "Tauc gap": {"bar": "missed, with an error in a change of 23%, against a bar of 9% and 39% for predicting no change", "least_change_taken_as_resolved": "26%"}, "mean bond length": {"bar": "missed, with an error in a change of 2.7% among films, against a bar of 2% and 22% for predicting no change", "least_change_taken_as_resolved": "4%"}, "mean coordination number": {"bar": "missed, with an error in a change of 13% (15% among films), against a bar of 10% and 69% for predicting no change", "least_change_taken_as_resolved": "17%"}}}, "atoms_in_the_cell": {"Al": 26, "Hf": 4, "O": 61, "Zr": 7}, "density_g_per_cm3": 4.445, "youngs_modulus_gpa": 149.49, "mean_coordination": 5.081, "mean_bond_length_angstrom": 1.916, "formation_energy_ev_per_atom": -3.377, "bulk_modulus_gpa": 128.727, "shear_modulus_gpa": 57.212, "failures": [], "structure_from_the_learned_potential": {"cubic_cell_side_angstrom": 10.43, "positions_angstrom": {"Al": [[7.439, 7.409, 2.845], [5.367, 9.069, 7.423], [5.833, 1.047, 5.812], [4.109, 1.096, 0.891], [9.197, 4.083, 8.503], [4.416, 5.128, 2.744], [7.355, 5.027, 0.391], [1.099, 1.901, 0.307], [2.728, 7.001, 8.649], [0.996, 1.548, 4.887], [8.52, 3.734, 3.003], [7.99, 1.191, 7.792], [0.077, 4.716, 0.816], [0.097, 6.452, 6.872], [0.521, 1.269, 7.492], [5.881, 0.373, 9.411], [3.856, 5.856, 6.252], [6.338, 5.346, 4.537], [3.186, 3.02, 6.728], [2.202, 8.649, 6.167], [6.154, 0.019, 2.598], [7.209, 8.345, 5.583], [0.125, 7.387, 4.012], [9.83, 9.413, 6.436], [9.912, 8.025, 1.257], [8.973, 0.418, 3.932]], "Hf": [[2.476, 10.08, 8.994], [4.39, 8.346, 4.023], [8.053, 8.278, 8.845], [2.096, 10.17, 2.809]], "O": [[6.623, 7.691, 7.17], [7.404, 1.819, 6.259], [0.957, 8.824, 1.731], [5.648, 9.315, 5.55], [4.15, 2.817, 1.21], [9.205, 7.771, 2.873], [5.828, 0.416, 7.523], [10.051, 0.875, 5.939], [4.454, 2.228, 5.714], [1.229, 1.281, 9.101], [3.036, 4.192, 3.276], [3.622, 3.419, 8.374], [0.56, 8.556, 5.256], [8.7, 10.038, 7.813], [7.321, 1.455, 9.384], [2.715, 4.564, 5.907], [8.449, 9.509, 5.111], [7.739, 4.3, 7.487], [4.222, 6.322, 7.975], [8.879, 8.746, 0.103], [7.56, 3.398, 1.543], [5.522, 5.219, 6.105], [7.276, 6.948, 4.565], [2.346, 1.73, 3.747], [7.296, 6.039, 1.808], [10.353, 4.904, 7.589], [0.294, 0.377, 3.592], [1.462, 6.546, 3.131], [1.445, 3.619, 0.395], [2.857, 9.62, 4.684], [3.357, 8.447, 2.322], [9.058, 4.377, 10.216], [1.088, 9.847, 7.402], [7.577, 6.374, 9.4], [4.97, 6.408, 3.766], [2.351, 5.8, 9.832], [6.158, 9.071, 9.163], [8.667, 2.195, 3.907], [1.637, 7.205, 7.318], [2.287, 0.714, 0.912], [0.237, 6.487, 0.747], [4.137, 0.633, 9.587], [10.133, 4.353, 2.534], [5.988, 1.114, 4.028], [7.947, 4.503, 4.511], [5.821, 4.612, 9.865], [9.455, 2.362, 7.906], [5.975, 0.614, 0.865], [2.511, 8.318, 9.88], [7.969, 0.207, 2.443], [5.582, 4.016, 3.473], [9.92, 1.616, 0.817], [3.572, 9.113, 7.529], [9.343, 7.739, 7.23], [1.877, 1.868, 6.516], [6.19, 8.71, 2.888], [0.018, 6.015, 5.144], [0.288, 3.214, 5.006], [3.919, 5.792, 1.249], [4.221, 0.42, 2.557], [3.387, 7.355, 5.502]], "Zr": [[4.272, 2.357, 3.609], [6.245, 5.572, 8.068], [2.257, 7.094, 1.2], [1.315, 4.696, 4.122], [8.815, 3.195, 5.781], [8.028, 1.555, 0.895], [3.624, 4.218, 10.172]]}}, "structure_relaxed_by_dft": {"cubic_cell_side_angstrom": 10.422, "positions_angstrom": {"Al": [[7.435, 7.406, 2.845], [5.368, 9.067, 7.435], [5.822, 1.019, 5.797], [4.102, 1.087, 0.885], [9.192, 4.074, 8.49], [4.408, 5.124, 2.755], [7.346, 5.024, 0.391], [1.1, 1.903, 0.312], [2.723, 7.002, 8.647], [0.995, 1.546, 4.878], [8.509, 3.732, 2.99], [7.953, 1.182, 7.78], [0.074, 4.71, 0.808], [0.101, 6.443, 6.868], [0.51, 1.27, 7.485], [5.882, 0.378, 9.41], [3.851, 5.856, 6.245], [6.336, 5.343, 4.534], [3.189, 3.011, 6.72], [2.202, 8.655, 6.167], [6.15, 0.013, 2.587], [7.205, 8.342, 5.58], [0.132, 7.38, 4.012], [9.823, 9.409, 6.424], [9.897, 8.017, 1.256], [8.962, 0.414, 3.919]], "Hf": [[2.469, 10.084, 8.986], [4.387, 8.354, 4.026], [8.05, 8.267, 8.831], [2.09, 10.159, 2.807]], "O": [[6.618, 7.695, 7.165], [7.392, 1.8, 6.232], [0.947, 8.814, 1.737], [5.646, 9.331, 5.556], [4.136, 2.809, 1.21], [9.202, 7.758, 2.877], [5.853, 0.42, 7.528], [10.043, 0.869, 5.926], [4.448, 2.21, 5.706], [1.218, 1.29, 9.095], [3.032, 4.178, 3.272], [3.635, 3.414, 8.361], [0.564, 8.55, 5.253], [8.692, 10.03, 7.802], [7.319, 1.468, 9.383], [2.718, 4.556, 5.903], [8.441, 9.503, 5.1], [7.74, 4.292, 7.467], [4.217, 6.331, 7.968], [8.875, 8.75, 0.099], [7.547, 3.395, 1.535], [5.516, 5.214, 6.102], [7.265, 6.945, 4.564], [2.34, 1.725, 3.737], [7.298, 6.035, 1.81], [10.367, 4.91, 7.616], [0.292, 0.378, 3.585], [1.472, 6.538, 3.138], [1.45, 3.618, 0.404], [2.858, 9.626, 4.691], [3.347, 8.441, 2.332], [9.046, 4.369, 10.204], [1.08, 9.839, 7.397], [7.576, 6.363, 9.387], [4.957, 6.404, 3.778], [2.352, 5.799, 9.826], [6.157, 9.062, 9.17], [8.662, 2.191, 3.887], [1.636, 7.209, 7.314], [2.284, 0.703, 0.902], [0.237, 6.482, 0.747], [4.137, 0.636, 9.57], [10.121, 4.354, 2.527], [5.982, 1.103, 4.012], [7.937, 4.499, 4.499], [5.815, 4.611, 9.859], [9.435, 2.355, 7.881], [5.962, 0.61, 0.862], [2.507, 8.322, 9.873], [7.964, 0.184, 2.434], [5.577, 4.013, 3.475], [9.919, 1.628, 0.836], [3.57, 9.125, 7.527], [9.334, 7.729, 7.217], [1.872, 1.865, 6.511], [6.183, 8.696, 2.887], [0.014, 6.007, 5.142], [0.285, 3.211, 5.009], [3.913, 5.78, 1.259], [4.214, 0.405, 2.548], [3.389, 7.362, 5.505]], "Zr": [[4.271, 2.348, 3.594], [6.236, 5.554, 8.06], [2.261, 7.094, 1.199], [1.308, 4.684, 4.112], [8.795, 3.18, 5.768], [8.027, 1.549, 0.899], [3.628, 4.22, 10.165]]}}, "run_times": ["melt and quench on the learned potential PET-MAD-S 1.6 (with VASP's single points, to correct its pressure), 6 runs (98 atoms): 5,560 to 5,667 s each on 4 vCPUs (AMD EPYC).", "r²SCAN+rVV10 relaxation in VASP, 6 runs (98 atoms): 228 to 361 s each on 16 vCPUs (AMD EPYC, Intel Xeon).", "r²SCAN response to a field in VASP, 4 runs (98 atoms): 559 to 1,671 s each on 16 vCPUs (AMD EPYC, Intel Xeon).", "r²SCAN+rVV10 force constants in VASP, 4 runs (98 atoms): 537 to 869 s each on 16 vCPUs (AMD EPYC).", "r²SCAN+rVV10 elastic constants in VASP, 6 runs (98 atoms): 553 to 1,082 s each on 16 vCPUs (AMD EPYC, Intel Xeon).", "HSE06 levels in VASP, 4 runs (98 atoms): 124 to 210 s each on 16 vCPUs (AMD EPYC, Intel Xeon).", "r²SCAN optical spectrum in VASP, 4 runs (98 atoms): 422 to 878 s each on 16 vCPUs (AMD EPYC, Intel Xeon)."]}